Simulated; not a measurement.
{"formula": "SrAg3Mn4O12", "space_group": "Im-3", "property": "magnetic ground state among collinear orders", "method": {"name": "r²SCAN+U (U = 1.7 eV on Mn)", "program": "dft", "known_error": "On oxides and halides with a U in our tests, it told rightly whether a magnet has a net moment or is an antiferromagnet in 158 of 184, missed measured ordered moments by 0.3 μB on average, and gave an order to 10 of 11 that really have none. Its competing phases and elements may have used any of our builds. Put on one zero, their energies agreed within 0.13 meV per atom in nine of ten, but about one magnetic run in fifty ended in another state."}, "notes": ["The moments are spins alone, and a site's is that within a sphere whose radius is about 0.4 of its atom's shortest bond.", "The polarisation is averaged over about 0.1 eV.", "Moments that are too large can reverse the polarisation's sign, as they do in iron."], "caution": "Some of these results are doubtful; see the notes after them.", "values": {"magnetic_order": "ferromagnetic", "kind_of_order_is_decided_in_this_method": false, "net_moment_μB_per_formula_unit": 14.81, "magnetisation_T": 0.81, "site_moments_μB": {"Ag": 0.08, "Mn": 3.28, "O": -0.03}, "spin_polarisation_at_fermi_level_percent": 32, "list_of_orders": [{"order": "parallel spins", "energy_meV_per_magnetic_atom": 0}, {"order": "spins opposed in 1/6 of the Mn–Mn pairs at 3.76 Å and 1/3 at 5.32 Å", "energy_meV_per_magnetic_atom": 30}, {"order": "spins opposed in 1/3 of the Mn–Mn pairs at 3.76 Å and 2/3 at 5.32 Å", "energy_meV_per_magnetic_atom": 47}, {"order": "spins opposed in 1/3 of the Mn–Mn pairs at 3.76 Å and half at 5.32 Å", "energy_meV_per_magnetic_atom": 80}, {"order": "spins opposed in all of the Mn–Mn pairs at 3.76 Å and none at 5.32 Å", "energy_meV_per_magnetic_atom": 262}]}, "structure": {"cell": {"a": 7.521}, "sites": [["Ag", "6b", 0, 0.5, 0.5], ["Sr", "2a", 0, 0, 0], ["Mn", "8c", 0.25, 0.25, 0.25], ["O", "24g", 0, 0.1845, 0.3005]], "relaxed_in": "r²SCAN+U (U = 1.7 eV on Mn)", "starting_structure": "a calculated one from the Open Quantum Materials Database"}, "ground_state": {"method": "r²SCAN+U", "program": "dft", "energy_above_hull_meV_per_atom": 39}, "notes_on_the_results": {"notes": ["By their coarse meshes of k-points, the list's energies can be several meV off.", "The magnetic order is undecided, since the lowest states are too close to rank with confidence. One of them has a net moment of 1.0 μB per formula unit, and the values are for another. The pairs that O bridges at over 140° are Mn–O–Mn at 3.76 Å (143°).", "This is the lowest state found from 11 collinear starts. The list's distances and energies, per Mn, are from rougher runs with fewer k-points, on the structure relaxed from parallel spins. With the two compared states relaxed and with the full k-points, the best other state (spins opposed in 1/3 of the pairs at 3.76 Å and 2/3 at 5.32 Å) lies 2.4 meV per Mn higher. The list leaves out further states, from +123 up.", "The best other state has relaxed into a structure that differs from the ground state's by a strain of up to 2.8% and shifts of up to 0.09 Å. A start with parallel spins that is relaxed from there reaches no clearly lower form.", "The electrons with a U may settle in several states, and this is the lowest that a search found in this cell.", "It isn't a half-metal: the minority spin has a gap of 1.00 eV, but the Fermi level lies 0.10 eV above it.", "The crystal comes out as a metal with its U, which suits insulators: a U favours moments, and an order of charges or orbitals that would open a gap can be missed."]}}